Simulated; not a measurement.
{"formula": "CuFeO2", "space_group": "P6_3/mmc", "property": "lattice thermal conductivity", "of": {"temperature_K": 600}, "method": {"name": "the phonons' Boltzmann equation with three-phonon, four-phonon and isotope scattering but none by spins, and wave-like tunnelling between branches, on forces from r²SCAN+U", "program": "The DFT code, phono3py 4.13 and FourPhonon 1.3, with our own scripts for the force constants", "known_error": "In our test of r²SCAN near 300 K on 7 crystals with such strongly damped phonons, it was typically a factor of 1.4 from the measured value, and mostly too low. None of those was a metal or a magnet, or held hydrogen."}, "notes": ["The conductivity is a mean over directions, for the perfect lattice as it is at 0 K, whether or not that survives to this temperature.", "The force constants were fitted to the forces in 20 randomly displaced supercells, with Born charges found by perturbation theory with PBEsol+U, on the crystal as relaxed in that, with a U of 3.5 eV on Fe.", "The strongest bonds set the cubic forces' share, which says little of a loosely held atom.", "The carriers' medians are weighted by the heat that each mode carries, and that of the free path needn't be the product of the other two. These medians follow whichever modes still carry the heat, so more scattering can raise them.", "The carriers' speed along a direction is only its part that way, and the figures that name no direction are of the mean.", "Branches are counted from the lowest at each wavevector.", "The phonons' mesh has 1,445 wavevectors, and a listed mode's share of the heat is that of all its equivalent wavevectors together. The modes nearest Γ also stand for the longer waves that the mesh misses, so their shares, and those of the lowest frequencies, depend on the mesh. The four-phonon rates are sampled at random, so the lifetime and share of a mode that is scattered mostly that way can be far off.", "Tunnelling between branches is in the conductivity, and is left out of the shares of the heat and of the medians.", "The grains' walls are taken to scatter every phonon. The values by axis within one grain have the bulk crystal's tunnelling.", "The heat capacity and the diffusivity too are the vibrations' alone.", "Wavevectors q are in the reciprocal axes of the conventional cell.", "The remaining notes are on the crystal's structure and ground state.", "r²SCAN binds monovalent Cu in oxides too weakly against divalent Cu and the metal, by about 0.1 eV for each Cu atom in our test against measurement. So it makes Cu₂O unstable against CuO and Cu, though the real one is stable.", "In our tests on oxides, the gap in r²SCAN with a U missed measured ones by 0.5 eV on average, and was about as often too wide as too narrow.", "r²SCAN+U can choose the wrong magnetic order, or give one to a crystal that really has none."], "caution": "Some of these results are doubtful; see the notes after them.", "values": {"conductivity_W_per_m_K": 9.9, "conductivity_by_axis_W_per_m_K": {"a": 7.3, "b": 7.3, "c": 15}, "isotopically_pure_conductivity_W_per_m_K": 9.9, "conductivity_in_100_nm_grains_W_per_m_K": 6.4, "conductivity_by_axis_within_one_100_nm_grain_W_per_m_K": {"a": 4.9, "b": 4.9, "c": 9.4}, "frequency_below_which_heat_is_carried_in_100_nm_grains_cm-1": {"50%": 111, "90%": 271}, "percent_of_heat_by_the_lowest_three_branches_in_100_nm_grains": 31, "lattice_thermal_diffusivity_mm2_per_s": 2.9, "isochoric_heat_capacity_MJ_per_m3_K": 3.39, "heat_carriers": {"median_free_path_nm": 41, "median_speed_km_per_s": 3.9, "median_lifetime_ps": 9.6, "percent_of_heat_capacity_that_carries_half_the_heat": 0.77}, "heat_carriers_along_the_best_direction": {"median_speed_km_per_s": 4.3, "median_lifetime_ps": 9.3, "percent_of_heat_capacity_that_carries_half_the_heat": 0.37}, "heat_carriers_along_the_worst_direction": {"median_speed_km_per_s": 2.5, "median_lifetime_ps": 11, "percent_of_heat_capacity_that_carries_half_the_heat": 0.46}, "frequency_below_which_heat_is_carried_cm-1": {"50%": 70, "90%": 207}, "percent_of_heat_by_frequency_cm-1": {"0 to 50": 27, "50 to 100": 33, "100 to 150": 20, "150 to 200": 9, "200 to 250": 4, "250 to 300": 2, "300 to 350": 2, "over 350": 3}, "percent_of_heat_by_branch": {"1": 18, "2": 14, "3": 10, "4": 11, "5": 22, "6": 4, "7 to 24": 22}, "modes_that_carry_the_most_heat": [{"branch": 4, "at": "q = (1/17, 0, 1/5)", "equivalent_wavevectors": 12, "frequency_cm-1": 62, "speed_km_per_s": 7.3, "lifetime_ps": 20, "percent_of_heat": 6.7}, {"branch": 5, "at": "q = (0, 0, 1/5)", "equivalent_wavevectors": 2, "frequency_cm-1": 53, "speed_km_per_s": 9.1, "lifetime_ps": 53, "percent_of_heat": 4.4}, {"branch": 1, "at": "q = (1/17, 0, 0)", "equivalent_wavevectors": 6, "frequency_cm-1": 16, "speed_km_per_s": 2.2, "lifetime_ps": 230, "percent_of_heat": 4.4}, {"branch": 2, "at": "q = (1/17, 0, 1/5)", "equivalent_wavevectors": 12, "frequency_cm-1": 40, "speed_km_per_s": 3.9, "lifetime_ps": 39, "percent_of_heat": 3.7}, {"branch": 3, "at": "q = (1/17, 0, 0)", "equivalent_wavevectors": 6, "frequency_cm-1": 45, "speed_km_per_s": 5.5, "lifetime_ps": 28, "percent_of_heat": 3.2}, {"branch": 5, "at": "q = (1/17, 0, 2/5)", "equivalent_wavevectors": 12, "frequency_cm-1": 108, "speed_km_per_s": 8.4, "lifetime_ps": 9.3, "percent_of_heat": 3.1}, {"branch": 3, "at": "q = (1/17, 0, 2/5)", "equivalent_wavevectors": 12, "frequency_cm-1": 49, "speed_km_per_s": 4.4, "lifetime_ps": 26, "percent_of_heat": 2.5}, {"branch": 1, "at": "q = (1/17, 0, 1/5)", "equivalent_wavevectors": 12, "frequency_cm-1": 30, "speed_km_per_s": 3.3, "lifetime_ps": 33, "percent_of_heat": 2.2}], "heat_capacity_weighted_anharmonic_linewidth_percent_of_frequency": 4.5, "that_linewidth_without_four_phonon_scattering_percent": 3.0, "cubic_forces_at_classical_thermal_displacements_percent_of_harmonic": 26, "four_phonon_percent_of_heat_carrying_phonons_scattering": 22, "tunnelling_percent_of_conductivity": 4}, "structure": {"cell": {"a": 3.04, "c": 11.422}, "sites": [["Cu", "2c", "1/3", "2/3", 0.25], ["Fe", "2a", 0, 0, 0], ["O", "4f", "1/3", "2/3", 0.0901]], "relaxed_in": "r²SCAN+U (U = 2.5 eV on Fe)", "starting_structure": "a measured one from the Crystallography Open Database"}, "ground_state": {"method": "r²SCAN+U", "program": "dft", "energy_above_hull_meV_per_atom": 12, "magnetic_order": "antiferromagnetic"}, "notes_on_the_results": {"notes": ["The forces are those of the antiferromagnetic state that was calculated, at 0 K. Its spins then have less symmetry than the crystal, so the fit averages the force constants over their domains, and misses the harmonic forces by 2.8%. Heat that the spins carry is left out, and so is their scattering of phonons. That scattering would lower the lattice's part, above all where the spins are disordered. In our test at 300 K, MnF₂, MnO and MnTe, and NiO and Fe₂O₃ with a U, came out at 0.7 to 1.4 times their measured conductivities, but Cr₂O₃ at 3.4 times.", "The conductivity would be 37% higher without four-phonon scattering, and 1% higher in the relaxation-time approximation.", "Our own correction for the longest sound waves, which phono3py's mesh samples poorly, gives 11% of the conductivity.", "Tunnelling isn't calculated again for the mean values without four-phonon scattering, with one isotope of each element and in grains, but is held at 0.36 W/(m K).", "By the fitted force constants, the lowest optical mode at Γ is 52 cm⁻¹, moving the atoms mostly perpendicular to c, with 67% of its kinetic energy on Fe and 33% on O; and the lowest mode of the waves that double the cell, at A, is 31 cm⁻¹, moving the atoms mostly perpendicular to c, with 45% of its kinetic energy on Fe, 30% on Cu and 25% on O. Under 40 cm⁻¹ the fit can be off by tens of cm⁻¹, and can hide a weak instability.", "At 600 K its phonons are strongly damped. Heat then also shifts their frequencies, which is left out, and can change the value by a third or more.", "A separate calculation of its harmonic spectrum, by frozen waves, found no imaginary mode at its own wavevectors.", "The remaining notes are on the crystal's structure and ground state.", "In its magnetic order, a distortion strains the crystal by up to 0.2%, which is averaged out in the structure that is given."]}, "run_times": {"this_property": ["Drawing of randomly displaced supercells: 1 s on 4 vCPUs (AMD EPYC).", "r²SCAN+U single point, 24 runs (spin-polarised): from 67 s (96 atoms, 2×2×2 k-mesh) to 4.6 min (160 atoms, 2×2×2 k-mesh) on 16 vCPUs (AMD EPYC), summing to 76 min.", "PBEsol+U single point (32 atoms, 28 k-points, spin-polarised): 29 s on 4 vCPUs (AMD EPYC).", "PBEsol+U single point, 2 runs (32 atoms, spin-polarised): 23 s (108 k-points) and 37 s (128 k-points) on 16 vCPUs (AMD EPYC).", "PBEsol+U relaxation (32 atoms, 56 k-points, spin-polarised, 6 steps): 36 s on 16 vCPUs (AMD EPYC).", "PBEsol+U single point with band energies, 3 runs (32 atoms, 108 k-points, spin-polarised): from 25 s (bands at 7 k-points) to 88 s (bands at 99 k-points) on 16 vCPUs (AMD EPYC), summing to 2.3 min.", "PBEsol+U DFPT permittivity and Born charges with their ground state (32 atoms, 90 k-points, 192-point k-mesh for the field's response in a reduced basis, spin-polarised): 11 min on 32 vCPUs (AMD EPYC).", "phono3py and FourPhonon, phonon Boltzmann transport with three-phonon scattering and randomly sampled four-phonon processes, after a fit of force constants to given forces (8 atoms, 1,445 three-phonon q-points): 4.2 min on 16 vCPUs (Intel Xeon).", "Together these used 28 vCPU-hours."]}}